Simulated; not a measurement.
{"formula": "Ca2GaSnN", "space_group": "P2_1/m", "property": "Mössbauer parameters", "of": {"nucleus": "119Sn"}, "method": {"name": "r²SCAN", "program": "dft", "known_error": "In our tests its isomer shifts missed 27 measured ones by 0.12 mm/s on average, and its splittings were typically a quarter off, and too large for tin(II)."}, "notes": ["The parameters are for atoms at rest. Velocities are for the γ ray of 23.87 keV. The splitting has the sign of eQVzz, for the excited level's tabulated quadrupole moment Q of −132 mb (Stone, IAEA, INDC(NDS)-0833, 2021).", "The isomer shift is against CaSnO₃ or SnO₂, from the density at the nucleus by a straight line that is fitted to the measured shifts of 27 sites. How well it ranks similar crystals hasn't been tested.", "Spin–orbit coupling is left out, which can move the gradients at and beside Sn. In our tests it moved some heavy elements' by next to nothing, and Bi's in Bi₂Se₃ by over half.", "Where the asymmetry is near 1, the signs and Vzz's axis say little."], "caution": "The crystal's structure or ground state is in some doubt; see the notes after the results.", "structure": {"cell": {"a": 6.84, "b": 4.087, "c": 8.452, "beta": 108.78}, "sites": [["Ca", "2e", 0.1871, 0.25, 0.4675], ["Ca", "2e", 0.1909, 0.25, 0.8633], ["Ga", "2e", 0.546, 0.25, 0.2643], ["Sn", "2e", 0.6939, 0.25, 0.8037], ["N", "2e", 0.8351, 0.25, 0.3353]], "relaxed_in": "r²SCAN", "starting_structure": "a calculated one, made by putting other elements into a structure from the Materials Project or the Crystallography Open Database and relaxing it with the learned potential PET-OMat"}, "values": {"sites": {"Sn": {"isomer_shift_mm_per_s": 1.91, "quadrupole_splitting_mm_per_s": -0.38, "Vzz_1e21_V_per_m2": 4.06, "asymmetry": 0.85, "Vzz_axis": "along b"}}}, "ground_state": {"method": "r²SCAN", "program": "dft", "energy_above_hull_meV_per_atom": 33, "magnetic_order": "none"}, "notes_on_the_results": {"notes": ["By Löwdin's projections, Sn's valence shell holds 1.33 s and 3.22 p electrons, of which the p orbital along the axis of Vzz holds 0.92 electrons, and the two across it 1.15 each on average. These counts move charge from anions to cations, so they compare only between sites with like neighbours, and to about 0.03 electron. In our tests such counts followed large changes of a gradient, but not always those of about 10%. In a few test crystals an s electron was worth about +3.6 mm/s of shift, and a p electron −0.4.", "The remaining notes are on the crystal's structure and ground state.", "The ground state's bands, in r²SCAN, touch or overlap only slightly, and that functional can close a real gap."]}, "run_times": {"this_property": ["r²SCAN single point with electric field gradients, 2 runs (10 atoms): 17 s (840 k-points) and 30 s (1,764 k-points) on 16 vCPUs (AMD EPYC).", "r²SCAN single point (10 atoms, 384 k-points): 14 s on 16 vCPUs (AMD EPYC).", "Together these used 16 vCPU-minutes."]}}